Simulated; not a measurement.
{"what": "One Ar atom of 50 eV hits bare Ru(0001), along the normal, as an ion from a plasma would", "aimed_at": "a point 0.1 Å from the middle of the widest gap between the top atoms", "series": "Other records change one of the energy, the projectile, the angle, the aim and the surface.", "method": "Born–Oppenheimer dynamics on r²SCAN forces from plane-wave PAW DFT in VASP, at a cutoff of 400 eV, with the PAW files Ru_sv_GW and Ar_GW, the Γ point, Gaussian smearing of 0.2 eV and no dipole correction. Our script moved the atoms by velocity Verlet, with a varying time step. The slab was relaxed in r²SCAN, to forces of 0.02 eV/Å, and starts at rest, with no thermal or zero-point motion. The Ar arrives as a neutral atom with 50 eV far from the surface, and stands for an ion that has been neutralised on its way in. The atoms at the slab's back are on weak springs, with friction and a mass of at least 16 daltons, so that they take up the shock as a deep solid would. Atoms over 5.3 Å to the side of the first contact have a weaker friction, which takes up what would have spread sideways, unless the projectile has touched them or they're off their sites. Spin-polarised states are tried as atoms come loose, but only for H and for those with two or more unpaired electrons when free, and not always for fast ones, which can be taken out from 1 Å beyond a bond's length. If a trial's state is lower, and the atom or group that gains the moment is loose, that gets the difference back as motion, having been pulled back by too high a state. Otherwise the difference is lost. Whatever comes clear of the slab is taken out of the cell, and its energy is corrected for the rest of its way by calculating it and the slab apart. The run ends 60 fs after the last atom had 1 eV or was on its way out, or at a limit of time or steps. It goes on for up to 510 fs after the hardest collision while a halogen, or a projectile heavier than He, is driven in and most of the energy is potential, since it may then rebound. If a bond has changed, an atom other than H is over 2 Å from its place, or the slab has gained or lost an atom, it's then relaxed with its back held, which is a sudden quench.", "surface": "The slab was cut from the bulk crystal, with 5 atomic layers. The lowest 2 are held at the bulk's places. For this impact it was repeated sideways, to 2.33 times the area. The cell is Ru₁₄₀, over 176 Å², and 8.4 Å thick. Here only 28 atoms count as its back, and the rest are free.", "known_errors": "This is one trajectory, and no yield or mean. The first collision changes smoothly with the aim and the energy, but what leaves and what damage stays can change wholly with a shift of a few tenths of an Å, as a real surface's vibrations would bring. The surface is undamaged, where one under a plasma is soon disordered. The electrons stay in their ground state, so an ion's neutralisation energy and any heating of the electrons are left out. Along the part of its path that lies no more than 1 Å outside the slab, Lindhard and Scharff's formula puts the projectile's loss to them at 2.3 eV (5% of its energy), which is only a rough guide for so slow an atom. The usual cells' sizes and frictions were tested with the learned potential NEP89 and a ZBL repulsion, on 780 impacts of Ar at 25 to 75 eV on 13 surfaces, against cells of about 800 to 1,500 atoms, which for the amorphous ones were wider but no deeper. The projectile's fate was the same in 97%, and the energy that it kept differed by a mean 0.4% of the impact's. Where either cell lost an atom off its top, both lost as many in about 70%. The counts of broken bonds differed by 28% of their mean. In r²SCAN this method passed our check against measured scattering and trapping of noble gases on Pt and W, which doesn't test damage or sputtering. For Xe of 4 to 14 eV on Pt(111), the 89 of 96 trajectories that left at the measured angles lost a mean 47% of their energy, against 53% measured at 800 K (Rettner, Barker and Bethune, Phys. Rev. Lett. 67, 2183 (1991), read off a later replot). Their mean error was 11% of the loss, and 34% of its larger changes, of which 94% had the right sign. That met the mark that we had set beforehand. Of He atoms of 8, 15 and 25 eV on W(100), in a narrower cell of 64 atoms with the c(2×2) reconstruction, 0 of 32, 4 of 32, 9 of 32 weren't reflected, which a thin slab and a short run overstate, against 1%, 6%, 20% measured (van Gorkum and Kornelsen, Radiat. Eff. 52, 25 (1980)). That met the mark that we had set beforehand.", "depths": "Depths count down from the host's top, which is the highest atom of its own elements in the slab at rest, outside any loose molecule, and are negative above that. Bonds are judged by distance.", "first_atoms_near_the_line_of_flight_in_r²SCAN": [{"atom": "Ru", "depth_Å": 0.0, "off_the_line_by_Å": 1.46, "bonded_to": "9 Ru", "its_shortest_bond_Å": 2.57, "Bader_charge_e": -0.06}, {"atom": "Ru", "depth_Å": 0.0, "off_the_line_by_Å": 1.58, "bonded_to": "9 Ru", "its_shortest_bond_Å": 2.57, "Bader_charge_e": -0.06}, {"atom": "Ru", "depth_Å": 0.0, "off_the_line_by_Å": 1.63, "bonded_to": "9 Ru", "its_shortest_bond_Å": 2.57, "Bader_charge_e": -0.06}, {"atom": "Ru", "depth_Å": 2.05, "off_the_line_by_Å": 0.1, "bonded_to": "12 Ru", "its_shortest_bond_Å": 2.57, "Bader_charge_e": 0.07}], "outcome_in_r²SCAN": "The Ar is reflected, and keeps 5.07 eV (10.1% of its energy). Nothing else leaves within 700 fs. No bond is left broken or new.", "the_trajectory_in_r²SCAN": {"fs": 700, "steps": 178, "the_projectile's_greatest_depth_Å": 0.72, "its_closest_approaches_Å": {"Ru": 1.52}, "what_came_clear": [{"what": "Ar", "through": "the top", "clear_after_fs": 148, "kinetic_energy_far_away_eV": 5.07, "degrees_from_the_normal": 2, "turned_by_degrees": 178, "cost_of_the_rest_of_its_way_when_taken_out_eV": 0.03}], "greatest_kinetic_energy_of_one_of_the_slab's_atoms_eV": {"Ru": {"in_the_trajectory": 13.59, "from_a_head-on_collision_of_two_free_atoms": 40.61}}, "where_the_energy_is_at_the_end_eV": {"the_motion_of_all_that_left": 5.07, "the_motion_of_all_that_stayed": 6.65, "potential_energy": 9.19, "taken_up_by_friction": 29.13, "lost_by_the_total's_error": -0.05}, "some_steps": {"columns": ["fs", "the projectile's depth, Å", "its kinetic energy, eV", "its nearest atom, Å", "the slab's kinetic energy, eV", "the potential energy, eV"], "rows": [[0.8, -3.87, 50.04, "Ru 4.14", 0.0, -0.03], [5.0, -3.22, 49.92, "Ru 3.54", 0.0, 0.01], [9.2, -2.57, 49.55, "Ru 2.96", 0.0, 0.35], [13.4, -1.92, 48.11, "Ru 2.42", 0.0, 1.77], [17.8, -1.27, 43.1, "Ru 1.95", 0.05, 6.7], [22.6, -0.64, 29.07, "Ru 1.64", 1.13, 19.7], [28.8, -0.01, 15.78, "Ru 1.66", 9.07, 25.03], [38.7, 0.68, 2.08, "Ru 1.52", 22.78, 25.1], [59.6, 0.1, 3.83, "Ru 2.49", 19.23, 27.04], [87.7, -1.21, 4.92, "Ru 2.87", 16.95, 27.98], [114.0, -2.51, 5.14, "Ru 3.44", 11.38, 31.6], [140.1, -3.81, 5.11, "Ru 4.31", 10.15, 30.91], [185.6, null, null, null, 12.61, 24.17], [687.6, null, null, null, 7.87, 8.37]]}}, "the_hardest_collision": {"about": "The step with the greatest force on the projectile, before anything had left. Its potential energy counts from the slab at rest and the projectile far away, and is a single point in each method on r²SCAN's structures. ", "fs": 38.7, "depth_Å": 0.68, "nearest_atom": "Ru", "distance_Å": 1.52, "r²SCAN_force_eV_per_Å": 52.5, "the_projectile's_kinetic_energy_eV": 2.08, "potential_energy_eV": {"r²SCAN": 25.1, "r²SCAN+rVV10": 24.81, "PBEsol": 23.89, "RPBE": 26.75}, "the_methods'_spread": "2.86 eV, which is 6% of the impact's energy"}, "starting_structure": {"about": "36 atoms at and beneath the first contact, relaxed in r²SCAN. All places are in Cartesian Å, with x and y from the aim, and z from the host's top. The line of flight crosses x = y = 0 at z = 0.00.", "cell": [[9.343, -10.788, 0.0], [14.014, 2.697, 0.0], [0.0, 0.0, 22.4]], "atoms": ["Ru 1.46 -0.03 0.00", "Ru -0.87 1.31 0.00", "Ru -0.87 -1.38 0.00", "Ru 1.46 2.66 0.00", "Ru 1.46 -2.73 0.00", "Ru -3.21 -0.03 0.00", "Ru 3.80 1.31 0.00", "Ru 3.80 -1.38 0.00", "Ru -0.87 4.01 0.00", "Ru -3.21 2.66 0.00", "Ru -0.87 -4.08 0.00", "Ru -3.21 -2.73 0.00", "Ru 3.80 4.01 0.00", "Ru 1.46 5.36 0.00", "Ru 3.80 -4.08 0.00", "Ru 1.46 -5.43 0.00", "Ru -0.09 -0.03 -2.05", "Ru 2.24 1.31 -2.05", "Ru 2.24 -1.38 -2.05", "Ru -0.09 2.66 -2.05", "Ru -0.09 -2.73 -2.05", "Ru -2.43 1.31 -2.05", "Ru -2.43 -1.38 -2.05", "Ru 4.58 -0.03 -2.05", "Ru 2.24 4.01 -2.05", "Ru 2.24 -4.08 -2.05", "Ru -2.43 4.01 -2.05", "Ru -2.43 -4.08 -2.05", "Ru -4.77 -0.03 -2.05", "Ru 4.58 2.66 -2.05", "Ru 1.46 -0.03 -4.20", "Ru -0.87 1.31 -4.20", "Ru -0.87 -1.38 -4.20", "Ru 1.46 2.66 -4.20", "Ru 1.46 -2.73 -4.20", "Ru -3.21 -0.03 -4.20"]}, "run_times": ["a relaxation in VASP, with no result: 5,925 s on 32 vCPUs (AMD EPYC).", "r²SCAN relaxation in VASP (140 atoms): 9,055 s on 32 vCPUs (Intel Xeon).", "single points of a free atom or molecule in VASP, in several spin states (r²SCAN) (1 atoms): 32 s on 16 vCPUs (AMD EPYC).", "a leg of a r²SCAN trajectory in VASP, 7 runs (141 atoms): 12,204 to 13,011 s each on 32 vCPUs (AMD EPYC, Intel Xeon).", "single points in VASP (r²SCAN, r²SCAN+rVV10, PBEsol, RPBE), 2 runs (140 to 141 atoms): 1,920 to 3,000 s each on 32 vCPUs (AMD EPYC).", "single points of a free atom or molecule in VASP, in several spin states (r²SCAN, r²SCAN+rVV10, PBEsol, RPBE) (1 atoms): 54 s on 16 vCPUs (AMD EPYC).", "r²SCAN single point in VASP, with Bader's charges by critic2 (140 atoms): 2,023 s on 32 vCPUs (AMD EPYC)."]}